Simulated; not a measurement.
{"formula": "Th4Ge3N2", "space_group": "C2/m", "property": "electric field gradients and quadrupole couplings", "method": {"name": "r²SCAN", "program": "dft", "known_error": "In our tests on 74 crystals, 83 quadrupole couplings of various elements lay typically 10% from the measured ones, and within 25% four times in five, though small ones can be far off."}, "notes": ["The gradients are for atoms at rest. Vzz is the tensor's principal value of largest size. A coupling is the size of eQVzz/h, for the isotope's tabulated quadrupole moment Q (Stone, IAEA, INDC(NDS)-0833, 2021). A site's number counts its element's sites in the structure's order.", "Spin–orbit coupling is left out, which can move the gradients at and beside Th. In our tests it moved some heavy elements' by next to nothing, and Bi's in Bi₂Se₃ by over half.", "We haven't compared a gradient at Th1 and Th2 with measurement, so the known error doesn't cover it."], "caution": "The crystal's structure or ground state is in some doubt; see the notes after the results.", "structure": {"cell": {"a": 13.409, "b": 4.175, "c": 9.617, "beta": 126.3}, "sites": [["Th", "4i", 0.1064, 0, 0.3869], ["Th", "4i", 0.3055, 0, 0.8624], ["Ge", "2a", 0, 0, 0], ["Ge", "4i", 0.4019, 0, 0.3444], ["N", "4i", 0.3122, 0, 0.6394]], "relaxed_in": "r²SCAN", "starting_structure": "a calculated one from the Alexandria database"}, "values": {"sites": {"Th1": {"Vzz_1e21_V_per_m2": 22.3, "asymmetry": 0.68, "isotope": "229Th", "quadrupole_coupling_size_MHz": 1680, "highest_NQR_line_MHz": 469}, "Th2": {"Vzz_1e21_V_per_m2": 18.0, "asymmetry": 0.48, "isotope": "229Th", "quadrupole_coupling_size_MHz": 1350, "highest_NQR_line_MHz": 389}, "Ge1": {"Vzz_1e21_V_per_m2": 4.52, "asymmetry": 0.46, "isotope": "73Ge", "quadrupole_coupling_size_MHz": 21.4, "highest_NQR_line_MHz": 3.51}, "Ge2": {"Vzz_1e21_V_per_m2": 10.0, "asymmetry": 0.28, "isotope": "73Ge", "quadrupole_coupling_size_MHz": 47.4, "highest_NQR_line_MHz": 7.85}, "N": {"Vzz_1e21_V_per_m2": -0.96, "asymmetry": 0.19, "Vzz_axis": "along c (towards a neighbouring Th)", "isotope": "14N", "quadrupole_coupling_size_MHz": 0.474, "highest_NQR_line_MHz": 0.379}}}, "ground_state": {"method": "r²SCAN", "program": "dft", "energy_above_hull_meV_per_atom": 41, "magnetic_order": "none"}, "notes_on_the_results": {"notes": ["By Löwdin's projections, N's p orbital along the axis of Vzz holds 1.34 electrons, and the two across it 1.34 each on average. These counts move charge from anions to cations, so they compare only between sites with like neighbours, and to about 0.03 electron. In our tests an imbalance of under 0.2 electron followed the gradient poorly.", "At Th1, Th2, Ge1 and Ge2, a coarser mesh of k-points may change the gradient by up to a quarter, or by 0.04 × 10²¹ V/m² where it is small.", "The remaining notes are on the crystal's structure and ground state.", "The ground state's bands, in r²SCAN, touch or overlap only slightly, and that functional can close a real gap."]}, "run_times": {"this_property": ["r²SCAN single point with electric field gradients, 2 runs (9 atoms): 25 s (882 k-points) and 65 s (1,944 k-points) on 16 vCPUs (Intel Xeon).", "r²SCAN single point (9 atoms, 450 k-points): 35 s on 16 vCPUs (Intel Xeon).", "Together these used 33 vCPU-minutes."]}}